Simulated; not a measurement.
{"material": "Al on AlGaAs₂(110)", "family": "semiconductors under one contact", "design": {"semiconductor": "AlGaAs2", "face": "(110)", "contact": "Al"}, "name": "Al on AlGaAs₂(110)", "semiconductor": "AlGaAs2", "semiconductor_face": "(110)", "contact": "Al", "contact_structure": "fcc", "contact_space_group": "Fm-3m", "spin": "none, so any magnetic order is left out", "terminating_element": null, "segregated_element": null, "method": "Periodic cells of alternating semiconductor and contact, each with two interfaces and its own orientation of the contact, which takes the strain. The learned potential PET-MAD chose each cell's endings and arrangement. Our DFT code then relaxed all but the semiconductor's middle in r²SCAN (PAW, 480 eV). A barrier joins r²SCAN's Fermi level to the bulk's HSE06 band edges through the electrostatic potential in that middle, with spin–orbit coupling in the valence edge. It and the interface energy are means of the cell's two interfaces. The interface energy is against the bulk semiconductor and the strained contact, whose strain energy is the learned potential's, at the chemical potentials given, which are in the middle of any range that is left free, and against the pure element for any added atoms. That with no reservoir has each cell at the potentials that favour it least, of those that the two crystals allow with the difference between the two mixed elements held as given. A relaxation has settled once its forces are under 0.12 eV/Å and the next step promises under 0.03 eV, or once they are under 0.35 eV/Å and two steps have gained under 0.03 eV.", "check_against_measurements": {"summary": "The calculated electron barriers were compared with 84 published values, for cleanly laid metals and a few silicides on 16 semiconductors, and their difference between two semiconductors under one contact was 0.42 eV off (root mean square), or 0.38 eV without two partly finished cases. Diamond, SiC, GaN and ZnO were then set aside, as their barriers had been 0.6 to 1.2 eV off in separate checks of changing the contact, and on the other eleven it was 0.30 eV off, against 0.58 eV for predicting none, with barriers that were 0.16 eV too low on average, and nearly 0.4 eV on ZnS, ZnTe and CdTe. The difference between two contacts on one III–V crystal was worse than predicting none, and so was that between two nitrides or other such compounds on Si or Ge. On Ge, counting a later comparison, six of the seven contacts that were calculated under 0.35 eV measure 0.49 to 0.60. The ordered alloys, InAs, GaSb, AlSb, AlP, BP, BAs, BeTe, CdSe, the polar faces of CdS, compound contacts on any of these but Si and Ge, hole barriers, interface energies and the effect of changing the face are unchecked.", "properties": {"electron barrier": {"bar": "missed, with an error in a change of 0.42 eV, against a bar of 0.40 and 1.50 for predicting no change, once two partly finished cases are counted", "least_change_taken_as_resolved": "0.45 eV"}}, "failed": {"a barrier's change between two contacts on one III–V crystal": "an error in a change of 0.22 eV, against a bar of 0.40 and 0.17 for predicting no change", "a barrier's change between two nitrides or other such compounds on Si or Ge": "an error in a change of 0.36 eV, against a bar of 0.40 and 0.26 for predicting no change"}}, "notes": ["arsenic's chemical potential is against its layers as r²SCAN relaxed them, which lie much further apart than in grey arsenic", "every interface is clean and at 0 K; the search lets the outer 3 to 4 Å of each crystal mix, which for a reactive metal can take up most or all of the contact, as that may be only 11 Å thick", "the search is short and can miss the lowest arrangement, and the barriers have no image lowering or band bending", "the k-mesh is shifted to leave out the zone's centre, so states at a band's very edge aren't sampled; a negative barrier means that the Fermi level lies in the band, and its size is rough", "VASP supplied the band edges' small steps from the k-mesh to the true extrema, and the spin–orbit shift", "the two mixed elements' chemical potentials differ as the energies of formation of AlAs and GaAs do, or as nearly as the contact allows", "AlGaAs₂ is an ordered crystal, which stands for the alloy with equal parts", "a parent compound's calculated gap is 0.2 to 0.4 eV too narrow, so this crystal's is probably narrower than the real alloy's"], "electron_barrier_eV": 0.88, "hole_barrier_eV": 0.86, "hse06_band_gap_eV": 1.74, "interface_energy_J_per_m2": 0.97, "interface_energy_with_no_reservoir_J_per_m2": 0.97, "values_are": "means over the cells", "cells_without_a_result": 0, "barrier_standard_error_eV": 0.07, "barrier_standard_error_is": "from the 0.14 eV by which such a contact's cells usually scatter", "chemical_potentials_against_the_elements_eV": {"Al": 0.0, "Ga": 0.0, "As": -1.07}, "cells": [{"contact_face": "(110)", "contact_strains_percent": [0.5, 0.4], "area_angstrom2": 45.5, "formula": "Al46As26Ga16", "electron_barrier_eV": 0.92, "hole_barrier_eV": 0.82, "interface_energy_J_per_m2": 0.99, "rough_electron_barriers_at_the_semiconductors_upper_and_lower_faces_from_the_field_in_its_middle_eV": [0.81, 1.02], "k_mesh": [4, 4, 1], "largest_force_eV_per_angstrom": 0.115, "relaxation_settled": true, "thickest_mixed_layer_angstrom": 0.0, "contact_atoms": 32, "contact_atoms_over_3.6_angstrom_from_the_semiconductors": 18, "structure_from_the_learned_potential": {"lattice_angstrom": [[4.015, 5.667, 0.0], [-4.015, 5.667, 0.0], [0.85, 0.046, 39.803]], "species": ["Al", "Al", "Al", "Al", "Al", "Al", "Al", "Al", "Ga", "Al", "Ga", "Ga", "Al", "Al", "Al", "Al", "As", "As", "As", "As", "Ga", "Ga", "Al", "Al", "As", "As", "Ga", "As", "Ga", "As", "Al", "Al", "As", "As", "Ga", "As", "Ga", "As", "Al", "Al", "As", "As", "Ga", "As", "Ga", "As", "Al", "Al", "As", "As", "Ga", "As", "Ga", "As", "As", "As", "Al", "Al", "Ga", "Ga", "As", "As", "As", "As", "Al", "Al", "Al", "Ga", "Al", "Al", "Al", "Al", "Al", "Al", "Al", "Al", "Al", "Al", "Al", "Al", "Al", "Al", "Al", "Al", "Al", "Al", "Al", "Al"], "cartesian_positions_angstrom": [[-0.009, 8.948, -18.079], [-0.009, 3.288, -18.014], [-0.01, 6.047, -18.003], [-0.01, 0.373, -17.972], [1.987, 7.593, -16.773], [-2.002, 7.595, -16.772], [1.946, 4.895, -16.242], [-1.961, 4.898, -16.237], [-0.007, 8.821, -15.405], [-0.008, 3.004, -15.281], [-1.985, 7.127, -14.226], [1.971, 7.129, -14.226], [-0.006, 11.146, -14.232], [-0.003, 5.449, -14.201], [-1.992, 8.49, -12.074], [2.001, 8.49, -12.074], [0.004, 9.938, -12.048], [0.005, 4.242, -12.034], [-2.0, 7.088, -10.05], [2.009, 7.088, -10.05], [0.004, 11.342, -10.031], [0.004, 5.672, -10.027], [-2.004, 8.498, -8.032], [2.007, 8.498, -8.032], [0.002, 9.91, -8.032], [0.002, 4.239, -8.03], [4.015, 5.667, -6.022], [-2.007, 7.089, -6.022], [0.0, 5.667, -6.022], [2.007, 7.089, -6.022], [2.007, 2.833, -4.015], [2.007, 8.5, -4.015], [0.0, 9.911, -4.015], [0.0, 4.245, -4.015], [4.015, 5.667, -2.007], [-2.007, 7.089, -2.007], [0.0, 5.667, -2.007], [2.007, 7.089, -2.007], [-2.007, 8.5, 0.0], [2.007, 8.5, 0.0], [0.0, 9.911, 0.0], [0.0, 4.245, 0.0], [4.015, 5.667, 2.007], [-2.007, 7.089, 2.007], [0.0, 5.667, 2.007], [2.007, 7.089, 2.007], [-2.007, 8.5, 4.015], [2.007, 8.5, 4.015], [0.0, 9.911, 4.015], [0.0, 4.245, 4.015], [4.015, 5.667, 6.022], [-2.007, 7.089, 6.022], [0.0, 5.667, 6.022], [2.007, 7.089, 6.022], [-0.002, 4.232, 8.03], [-0.005, 9.904, 8.035], [2.002, 8.497, 8.027], [-2.009, 8.493, 8.029], [-0.011, 5.66, 10.022], [-0.013, 11.33, 10.031], [2.002, 7.097, 10.058], [-2.01, 7.091, 10.058], [-0.044, 4.269, 12.102], [-0.056, 9.958, 12.115], [1.901, 8.405, 12.178], [-2.086, 8.383, 12.184], [0.856, 6.215, 13.478], [-3.143, 6.272, 13.525], [2.864, 7.591, 14.684], [-1.126, 7.601, 14.703], [2.865, 4.695, 14.696], [-1.169, 4.698, 14.708], [0.843, 3.297, 16.097], [0.844, 8.966, 16.096], [0.842, 6.109, 16.137], [-3.176, 6.111, 16.154], [2.856, 7.542, 17.521], [-1.178, 4.727, 17.555], [-1.157, 7.54, 17.524], [2.83, 4.726, 17.552], [0.837, 8.956, 18.914], [-3.175, 6.13, 18.974], [0.838, 3.293, 18.937], [0.839, 6.134, 18.968], [2.844, 4.729, 20.382], [2.856, 7.577, 20.331], [-1.168, 4.728, 20.383], [-1.175, 7.576, 20.333]]}, "structure_relaxed_in_r2scan": {"lattice_angstrom": [[4.015, 5.667, 0.0], [-4.015, 5.667, 0.0], [0.83, -0.056, 39.607]], "species": ["Al", "Al", "Al", "Al", "Al", "Al", "Al", "Al", "Ga", "Al", "Ga", "Ga", "Al", "Al", "Al", "Al", "As", "As", "As", "As", "Ga", "Ga", "Al", "Al", "As", "As", "Ga", "As", "Ga", "As", "Al", "Al", "As", "As", "Ga", "As", "Ga", "As", "Al", "Al", "As", "As", "Ga", "As", "Ga", "As", "Al", "Al", "As", "As", "Ga", "As", "Ga", "As", "As", "As", "Al", "Al", "Ga", "Ga", "As", "As", "As", "As", "Al", "Al", "Al", "Ga", "Al", "Al", "Al", "Al", "Al", "Al", "Al", "Al", "Al", "Al", "Al", "Al", "Al", "Al", "Al", "Al", "Al", "Al", "Al", "Al"], "cartesian_positions_angstrom": [[-0.014, 9.046, -18.078], [-0.027, 3.373, -18.001], [0.002, 6.14, -18.035], [0.005, 0.472, -17.989], [1.967, 7.672, -16.778], [-1.99, 7.683, -16.788], [1.897, 4.879, -16.402], [-1.944, 4.888, -16.411], [0.009, 8.858, -15.464], [0.008, 2.928, -15.308], [-1.934, 7.081, -14.26], [2.016, 7.056, -14.254], [0.051, 11.093, -14.155], [0.028, 5.368, -14.18], [-2.015, 8.454, -12.078], [1.982, 8.445, -12.077], [-0.01, 9.895, -12.0], [-0.016, 4.205, -12.0], [-2.013, 7.074, -10.039], [1.999, 7.07, -10.037], [-0.006, 11.326, -10.011], [-0.008, 5.657, -10.014], [-2.009, 8.493, -8.036], [2.003, 8.492, -8.036], [-0.002, 9.908, -8.017], [-0.003, 4.238, -8.019], [4.015, 5.667, -6.022], [-2.007, 7.089, -6.022], [0.0, 5.667, -6.022], [2.007, 7.089, -6.022], [2.007, 2.833, -4.015], [2.007, 8.5, -4.015], [0.0, 9.911, -4.015], [0.0, 4.245, -4.015], [4.015, 5.667, -2.007], [-2.007, 7.089, -2.007], [0.0, 5.667, -2.007], [2.007, 7.089, -2.007], [-2.007, 8.5, 0.0], [2.007, 8.5, 0.0], [0.0, 9.911, 0.0], [0.0, 4.245, 0.0], [4.015, 5.667, 2.007], [-2.007, 7.089, 2.007], [0.0, 5.667, 2.007], [2.007, 7.089, 2.007], [-2.007, 8.5, 4.015], [2.007, 8.5, 4.015], [0.0, 9.911, 4.015], [0.0, 4.245, 4.015], [4.015, 5.667, 6.022], [-2.007, 7.089, 6.022], [0.0, 5.667, 6.022], [2.007, 7.089, 6.022], [0.009, 4.25, 8.024], [0.005, 9.922, 8.031], [2.011, 8.504, 8.042], [-1.998, 8.499, 8.045], [0.026, 5.68, 10.014], [0.02, 11.343, 10.037], [2.034, 7.129, 10.084], [-1.98, 7.116, 10.081], [0.03, 4.286, 12.078], [0.001, 9.967, 12.106], [1.962, 8.456, 12.217], [-2.036, 8.406, 12.221], [0.856, 6.198, 13.513], [-3.139, 6.265, 13.555], [2.85, 7.579, 14.74], [-1.123, 7.587, 14.757], [2.817, 4.713, 14.807], [-1.226, 4.719, 14.825], [0.818, 3.269, 16.147], [0.816, 8.93, 16.149], [0.824, 6.105, 16.182], [-3.206, 6.108, 16.201], [2.823, 7.518, 17.491], [-1.204, 4.713, 17.533], [-1.187, 7.52, 17.494], [2.812, 4.704, 17.532], [0.817, 8.942, 18.832], [-3.209, 6.121, 18.886], [0.818, 3.274, 18.858], [0.812, 6.126, 18.868], [2.821, 4.701, 20.244], [2.827, 7.572, 20.183], [-1.186, 4.7, 20.24], [-1.196, 7.572, 20.181]]}}, {"contact_face": "(110)", "contact_strains_percent": [0.5, 0.4], "area_angstrom2": 68.3, "formula": "Al70As39Ga19", "electron_barrier_eV": 0.98, "hole_barrier_eV": 0.76, "interface_energy_J_per_m2": 1.04, "k_mesh": [4, 4, 1], "largest_force_eV_per_angstrom": 0.062, "relaxation_settled": true, "thickest_mixed_layer_angstrom": 0.0, "contact_atoms": 49, "contact_atoms_over_3.6_angstrom_from_the_semiconductors": 31, "structure_from_the_learned_potential": {"lattice_angstrom": [[4.015, 5.667, 0.0], [-8.029, 5.667, 0.0], [1.569, -1.088, 38.917]], "species": ["Al", "Al", "Al", "Al", "Al", "Al", "Al", "Al", "Al", "Al", "Al", "Al", "Al", "Al", "Al", "Al", "Al", "As", "Al", "Al", "As", "As", "As", "As", "Ga", "As", "Ga", "Ga", "Al", "Al", "Al", "As", "As", "As", "Ga", "As", "Ga", "As", "Ga", "As", "Al", "Al", "Al", "As", "As", "As", "Ga", "As", "Ga", "As", "Ga", "As", "Al", "Al", "Al", "As", "As", "As", "Ga", "As", "Ga", "As", "Ga", "As", "Al", "Al", "Al", "As", "As", "As", "Ga", "As", "Ga", "As", "Ga", "As", "As", "As", "As", "Al", "Al", "Al", "Ga", "Ga", "As", "Ga", "As", "As", "As", "As", "Al", "Al", "As", "Al", "Al", "Al", "Al", "Ga", "Al", "Al", "Al", "Al", "Al", "Al", "Al", "Al", "Al", "Al", "Al", "Al", "Al", "Al", "Al", "Al", "Al", "Al", "Al", "Al", "Al", "Al", "Al", "Al", "Al", "Al", "Al", "Al", "Al", "Al"], "cartesian_positions_angstrom": [[1.881, 7.115, -16.738], [0.564, 2.354, -16.725], [-3.505, 5.235, -16.72], [-0.832, 6.19, -16.586], [-2.173, 10.006, -16.532], [-4.784, 9.002, -16.503], [1.222, 4.705, -15.263], [-1.469, 3.807, -15.276], [-0.149, 8.535, -15.257], [-5.474, 6.655, -15.18], [-2.773, 7.712, -15.069], [-4.041, 10.912, -14.615], [1.866, 7.026, -14.073], [0.416, 2.226, -14.068], [-3.404, 5.303, -14.014], [-0.761, 6.119, -13.738], [-1.949, 8.298, -12.286], [-3.934, 9.852, -12.28], [-6.028, 8.558, -12.123], [-1.951, 2.856, -11.926], [-4.036, 4.186, -11.945], [-0.012, 4.408, -11.958], [-6.037, 7.101, -10.109], [-2.028, 7.125, -10.072], [-3.978, 11.261, -10.152], [2.055, 7.037, -9.995], [-4.024, 5.694, -9.996], [-0.023, 5.729, -9.921], [-6.021, 8.486, -8.05], [-2.017, 8.509, -8.033], [-1.989, 2.828, -8.016], [-4.015, 9.908, -8.074], [-4.011, 4.236, -8.024], [0.007, 4.236, -7.996], [-4.015, 5.667, -6.022], [-2.007, 7.089, -6.022], [4.015, 5.667, -6.022], [-6.022, 7.089, -6.022], [0.0, 5.667, -6.022], [-2.007, 1.422, -6.022], [-2.007, 8.5, -4.015], [2.007, 2.833, -4.015], [-2.007, 2.833, -4.015], [-4.015, 4.245, -4.015], [-4.015, 9.911, -4.015], [0.0, 4.245, -4.015], [-4.015, 5.667, -2.007], [-2.007, 7.089, -2.007], [4.015, 5.667, -2.007], [-6.022, 7.089, -2.007], [0.0, 5.667, -2.007], [-2.007, 1.422, -2.007], [-2.007, 8.5, 0.0], [-6.022, 8.5, 0.0], [-2.007, 2.833, 0.0], [-4.015, 4.245, 0.0], [-4.015, 9.911, 0.0], [0.0, 4.245, 0.0], [-4.015, 5.667, 2.007], [-2.007, 7.089, 2.007], [4.015, 5.667, 2.007], [-6.022, 7.089, 2.007], [0.0, 5.667, 2.007], [-2.007, 1.422, 2.007], [-2.007, 8.5, 4.015], [-6.022, 8.5, 4.015], [-2.007, 2.833, 4.015], [-4.015, 4.245, 4.015], [-4.015, 9.911, 4.015], [0.0, 4.245, 4.015], [-4.015, 5.667, 6.022], [-2.007, 7.089, 6.022], [4.015, 5.667, 6.022], [-6.022, 7.089, 6.022], [0.0, 5.667, 6.022], [-2.007, 1.422, 6.022], [-4.013, 9.9, 7.989], [-0.004, 4.241, 8.034], [-4.021, 4.239, 8.068], [-6.013, 8.5, 8.01], [-2.024, 2.841, 8.04], [-2.011, 8.482, 8.051], [-4.049, 11.404, 9.902], [-0.009, 5.689, 10.024], [-5.986, 7.036, 9.974], [-3.988, 5.6, 10.138], [1.982, 7.129, 10.085], [-2.027, 7.097, 10.112], [-4.07, 10.061, 11.898], [-0.031, 4.169, 11.976], [-5.996, 8.482, 11.933], [-2.085, 8.594, 12.091], [-3.965, 4.172, 12.247], [-1.98, 2.637, 12.302], [3.454, 6.006, 13.775], [0.819, 5.138, 14.045], [-5.878, 6.913, 14.024], [-3.231, 7.697, 14.162], [-3.827, 5.104, 14.626], [1.452, 7.59, 14.999], [0.098, 2.702, 15.25], [-5.227, 9.318, 15.255], [-1.193, 6.48, 15.304], [-2.563, 10.272, 15.27], [-0.549, 8.891, 16.546], [-1.943, 4.159, 16.536], [3.387, 6.047, 16.598], [0.754, 5.07, 16.746], [-3.224, 7.893, 16.776], [-5.921, 6.965, 16.711], [-5.24, 9.343, 18.049], [-1.225, 6.504, 18.068], [0.089, 2.722, 18.032], [-2.57, 10.268, 18.051], [-3.91, 5.548, 18.043], [1.422, 7.484, 18.015], [-5.928, 6.99, 19.448], [-1.902, 4.156, 19.42], [3.436, 6.037, 19.406], [-3.242, 7.915, 19.558], [-0.572, 8.871, 19.458], [0.778, 5.081, 19.51], [-2.575, 10.267, 20.887], [1.429, 7.456, 20.864], [-5.245, 9.323, 20.897], [-3.904, 5.546, 20.882], [-1.233, 6.54, 20.918], [0.1, 2.741, 20.869]]}, "structure_relaxed_in_r2scan": {"lattice_angstrom": [[4.015, 5.667, 0.0], [-8.029, 5.667, 0.0], [1.575, -1.033, 38.861]], "species": ["Al", "Al", "Al", "Al", "Al", "Al", "Al", "Al", "Al", "Al", "Al", "Al", "Al", "Al", "Al", "Al", "Al", "As", "Al", "Al", "As", "As", "As", "As", "Ga", "As", "Ga", "Ga", "Al", "Al", "Al", "As", "As", "As", "Ga", "As", "Ga", "As", "Ga", "As", "Al", "Al", "Al", "As", "As", "As", "Ga", "As", "Ga", "As", "Ga", "As", "Al", "Al", "Al", "As", "As", "As", "Ga", "As", "Ga", "As", "Ga", "As", "Al", "Al", "Al", "As", "As", "As", "Ga", "As", "Ga", "As", "Ga", "As", "As", "As", "As", "Al", "Al", "Al", "Ga", "Ga", "As", "Ga", "As", "As", "As", "As", "Al", "Al", "As", "Al", "Al", "Al", "Al", "Ga", "Al", "Al", "Al", "Al", "Al", "Al", "Al", "Al", "Al", "Al", "Al", "Al", "Al", "Al", "Al", "Al", "Al", "Al", "Al", "Al", "Al", "Al", "Al", "Al", "Al", "Al", "Al", "Al", "Al", "Al"], "cartesian_positions_angstrom": [[1.884, 7.105, -16.714], [0.541, 2.32, -16.713], [-3.473, 5.185, -16.696], [-0.826, 6.154, -16.568], [-2.155, 9.941, -16.538], [-4.788, 8.971, -16.534], [1.226, 4.67, -15.266], [-1.458, 3.763, -15.271], [-0.13, 8.481, -15.253], [-5.431, 6.606, -15.236], [-2.756, 7.664, -15.057], [-4.066, 10.836, -14.604], [1.925, 6.999, -14.059], [0.474, 2.127, -14.063], [-3.4, 5.27, -13.999], [-0.742, 6.133, -13.747], [-1.966, 8.341, -12.288], [-3.959, 9.867, -12.246], [-6.058, 8.587, -12.097], [-1.977, 2.886, -11.93], [-4.051, 4.206, -11.914], [-0.056, 4.437, -11.95], [-6.048, 7.119, -10.091], [-2.037, 7.155, -10.071], [-3.989, 11.28, -10.14], [2.043, 7.057, -9.994], [-4.024, 5.723, -9.99], [-0.039, 5.755, -9.919], [-6.026, 8.497, -8.047], [-2.026, 8.52, -8.035], [-1.994, 2.839, -8.02], [-4.023, 9.926, -8.062], [-4.016, 4.251, -8.024], [0.002, 4.252, -7.998], [-4.015, 5.667, -6.022], [-2.007, 7.089, -6.022], [4.015, 5.667, -6.022], [-6.022, 7.089, -6.022], [0.0, 5.667, -6.022], [-2.007, 1.422, -6.022], [-2.007, 8.5, -4.015], [2.007, 2.833, -4.015], [-2.007, 2.833, -4.015], [-4.015, 4.245, -4.015], [-4.015, 9.911, -4.015], [0.0, 4.245, -4.015], [-4.015, 5.667, -2.007], [-2.007, 7.089, -2.007], [4.015, 5.667, -2.007], [-6.022, 7.089, -2.007], [0.0, 5.667, -2.007], [-2.007, 1.422, -2.007], [-2.007, 8.5, 0.0], [-6.022, 8.5, 0.0], [-2.007, 2.833, 0.0], [-4.015, 4.245, 0.0], [-4.015, 9.911, 0.0], [0.0, 4.245, 0.0], [-4.015, 5.667, 2.007], [-2.007, 7.089, 2.007], [4.015, 5.667, 2.007], [-6.022, 7.089, 2.007], [0.0, 5.667, 2.007], [-2.007, 1.422, 2.007], [-2.007, 8.5, 4.015], [-6.022, 8.5, 4.015], [-2.007, 2.833, 4.015], [-4.015, 4.245, 4.015], [-4.015, 9.911, 4.015], [0.0, 4.245, 4.015], [-4.015, 5.667, 6.022], [-2.007, 7.089, 6.022], [4.015, 5.667, 6.022], [-6.022, 7.089, 6.022], [0.0, 5.667, 6.022], [-2.007, 1.422, 6.022], [-4.005, 9.905, 7.984], [0.002, 4.246, 8.036], [-4.021, 4.246, 8.06], [-6.004, 8.5, 8.021], [-2.022, 2.846, 8.043], [-2.008, 8.479, 8.059], [-4.04, 11.407, 9.896], [-0.006, 5.697, 10.02], [-5.974, 7.034, 9.983], [-3.98, 5.582, 10.143], [1.989, 7.127, 10.076], [-2.028, 7.093, 10.111], [-4.066, 10.06, 11.881], [-0.024, 4.17, 11.964], [-5.986, 8.506, 11.933], [-2.089, 8.578, 12.106], [-3.956, 4.136, 12.243], [-1.953, 2.631, 12.286], [3.462, 5.99, 13.772], [0.805, 5.158, 14.024], [-5.857, 6.907, 14.034], [-3.24, 7.644, 14.157], [-3.851, 5.058, 14.621], [1.464, 7.567, 15.072], [0.101, 2.685, 15.268], [-5.252, 9.315, 15.263], [-1.207, 6.493, 15.31], [-2.557, 10.257, 15.289], [-0.535, 8.875, 16.575], [-1.93, 4.151, 16.557], [3.405, 6.027, 16.588], [0.756, 5.091, 16.713], [-3.231, 7.902, 16.744], [-5.943, 6.986, 16.706], [-5.258, 9.346, 18.036], [-1.234, 6.498, 18.045], [0.064, 2.739, 18.02], [-2.588, 10.286, 18.032], [-3.921, 5.555, 17.981], [1.417, 7.489, 18.008], [-5.921, 6.986, 19.427], [-1.914, 4.16, 19.414], [3.442, 6.04, 19.394], [-3.249, 7.924, 19.53], [-0.584, 8.874, 19.422], [0.784, 5.093, 19.472], [-2.571, 10.274, 20.895], [1.417, 7.482, 20.856], [-5.252, 9.353, 20.87], [-3.907, 5.551, 20.842], [-1.254, 6.538, 20.906], [0.108, 2.758, 20.843]]}}, {"contact_face": "(100)", "contact_strains_percent": [0.4, -5.2], "area_angstrom2": 45.5, "formula": "Al52As28Ga16", "electron_barrier_eV": 0.82, "hole_barrier_eV": 0.92, "interface_energy_J_per_m2": 0.93, "k_mesh": [6, 4, 1], "largest_force_eV_per_angstrom": 0.071, "relaxation_settled": true, "thickest_mixed_layer_angstrom": 0.0, "contact_atoms": 38, "contact_atoms_over_3.6_angstrom_from_the_semiconductors": 20, "structure_from_the_learned_potential": {"lattice_angstrom": [[0.0, 5.667, 0.0], [-8.029, 0.0, 0.0], [-1.986, -0.067, 42.869]], "species": ["Al", "Al", "Al", "Al", "Al", "Al", "Ga", "Al", "Al", "Ga", "Al", "Al", "As", "As", "Ga", "Al", "Al", "As", "As", "As", "As", "Ga", "Ga", "Al", "Al", "As", "As", "Ga", "As", "Ga", "As", "Al", "Al", "As", "As", "Ga", "As", "Ga", "As", "Al", "Al", "As", "As", "Ga", "As", "Ga", "As", "Al", "Al", "As", "As", "Ga", "As", "Ga", "As", "As", "As", "Al", "Al", "Ga", "Ga", "As", "As", "As", "As", "Al", "Al", "Al", "Al", "Al", "Ga", "Al", "Al", "Al", "Al", "Al", "Al", "Al", "Al", "Al", "Al", "Al", "Al", "Al", "Al", "Al", "Al", "Al", "Al", "Al", "Al", "Al", "Al", "Al", "Al", "Al"], "cartesian_positions_angstrom": [[-0.063, 3.508, -18.376], [-5.416, 3.385, -18.329], [-2.757, 3.381, -18.327], [-0.062, 0.686, -18.27], [-5.407, 0.634, -18.266], [-2.748, 0.638, -18.258], [-4.092, 4.718, -16.461], [-6.688, 2.131, -16.309], [-1.431, 2.146, -16.309], [-1.39, 4.836, -16.34], [-6.771, 4.852, -16.33], [-4.018, 5.665, -14.101], [-6.02, 1.441, -14.025], [-1.985, 1.408, -14.019], [-8.012, 5.579, -14.047], [-2.004, 2.849, -12.027], [-6.017, 2.855, -12.023], [-4.009, 4.251, -12.08], [-8.027, 4.222, -12.018], [-2.009, 1.422, -10.038], [-6.012, 1.421, -10.039], [-4.01, 5.662, -10.039], [-8.026, 5.681, -10.028], [-6.02, 2.832, -8.024], [-2.007, 2.834, -8.023], [-4.014, 4.241, -8.036], [-8.028, 4.242, -8.035], [-4.015, 0.0, -6.022], [-6.022, 1.422, -6.022], [0.0, 0.0, -6.022], [-2.007, 1.422, -6.022], [-6.022, 2.833, -4.015], [-2.007, 2.833, -4.015], [-4.015, 4.245, -4.015], [0.0, 4.245, -4.015], [-4.015, 0.0, -2.007], [-6.022, 1.422, -2.007], [0.0, 0.0, -2.007], [-2.007, 1.422, -2.007], [-6.022, 2.833, 0.0], [-2.007, 2.833, 0.0], [-4.015, 4.245, 0.0], [0.0, 4.245, 0.0], [-4.015, 0.0, 2.007], [-6.022, 1.422, 2.007], [0.0, 0.0, 2.007], [-2.007, 1.422, 2.007], [-6.022, 2.833, 4.015], [-2.007, 2.833, 4.015], [-4.015, 4.245, 4.015], [0.0, 4.245, 4.015], [-4.015, 0.0, 6.022], [-6.022, 1.422, 6.022], [0.0, 0.0, 6.022], [-2.007, 1.422, 6.022], [-4.021, 4.234, 8.029], [-8.03, 4.236, 8.033], [-2.009, 2.834, 8.024], [-6.027, 2.826, 8.026], [-4.021, 5.678, 10.018], [-8.035, 5.67, 10.031], [-2.01, 1.391, 10.022], [-6.03, 1.413, 10.045], [-4.018, 4.235, 12.011], [-0.011, 4.232, 12.027], [-2.015, 2.764, 12.039], [-6.024, 2.801, 12.073], [-0.648, 4.91, 14.328], [-3.443, 4.921, 14.324], [-3.406, 1.993, 14.33], [-0.759, 1.954, 14.338], [-6.1, 1.787, 14.461], [-4.752, 3.396, 16.281], [-7.41, 3.383, 16.297], [-2.065, 3.468, 16.305], [-4.736, 0.489, 16.354], [-2.057, 0.621, 16.378], [-7.402, 0.47, 16.378], [-6.075, 4.787, 18.387], [-3.402, 4.811, 18.412], [-0.723, 4.805, 18.421], [-6.065, 1.976, 18.419], [-3.397, 2.003, 18.361], [-0.714, 1.996, 18.364], [-4.729, 3.393, 20.463], [-2.057, 3.387, 20.44], [-7.41, 3.392, 20.46], [-4.731, 0.56, 20.442], [-2.058, 0.552, 20.457], [-7.411, 0.558, 20.437], [-3.397, 1.97, 22.478], [-0.716, 1.969, 22.477], [-6.07, 1.958, 22.521], [-3.393, 4.832, 22.54], [-0.705, 4.831, 22.534], [-6.064, 4.81, 22.482]]}, "structure_relaxed_in_r2scan": {"lattice_angstrom": [[0.0, 5.667, 0.0], [-8.029, 0.0, 0.0], [-2.005, -0.045, 42.768]], "species": ["Al", "Al", "Al", "Al", "Al", "Al", "Ga", "Al", "Al", "Ga", "Al", "Al", "As", "As", "Ga", "Al", "Al", "As", "As", "As", "As", "Ga", "Ga", "Al", "Al", "As", "As", "Ga", "As", "Ga", "As", "Al", "Al", "As", "As", "Ga", "As", "Ga", "As", "Al", "Al", "As", "As", "Ga", "As", "Ga", "As", "Al", "Al", "As", "As", "Ga", "As", "Ga", "As", "As", "As", "Al", "Al", "Ga", "Ga", "As", "As", "As", "As", "Al", "Al", "Al", "Al", "Al", "Ga", "Al", "Al", "Al", "Al", "Al", "Al", "Al", "Al", "Al", "Al", "Al", "Al", "Al", "Al", "Al", "Al", "Al", "Al", "Al", "Al", "Al", "Al", "Al", "Al", "Al"], "cartesian_positions_angstrom": [[-0.051, 3.487, -18.352], [-5.397, 3.395, -18.344], [-2.753, 3.378, -18.353], [-0.056, 0.641, -18.268], [-5.396, 0.61, -18.255], [-2.746, 0.61, -18.255], [-4.078, 4.659, -16.409], [-6.638, 2.103, -16.341], [-1.475, 2.11, -16.341], [-1.378, 4.786, -16.33], [-6.761, 4.826, -16.32], [-4.033, 5.686, -14.099], [-6.054, 1.452, -14.02], [-1.983, 1.418, -14.022], [-8.026, 5.559, -14.053], [-2.01, 2.866, -12.045], [-6.025, 2.876, -12.031], [-4.016, 4.278, -12.075], [-8.034, 4.244, -12.002], [-2.017, 1.437, -10.044], [-6.013, 1.432, -10.043], [-4.013, 5.675, -10.044], [-8.032, 5.699, -10.03], [-6.021, 2.84, -8.03], [-2.008, 2.841, -8.03], [-4.015, 4.254, -8.035], [-8.029, 4.256, -8.033], [-4.015, 0.0, -6.022], [-6.022, 1.422, -6.022], [0.0, 0.0, -6.022], [-2.007, 1.422, -6.022], [-6.022, 2.833, -4.015], [-2.007, 2.833, -4.015], [-4.015, 4.245, -4.015], [0.0, 4.245, -4.015], [-4.015, 0.0, -2.007], [-6.022, 1.422, -2.007], [0.0, 0.0, -2.007], [-2.007, 1.422, -2.007], [-6.022, 2.833, 0.0], [-2.007, 2.833, 0.0], [-4.015, 4.245, 0.0], [0.0, 4.245, 0.0], [-4.015, 0.0, 2.007], [-6.022, 1.422, 2.007], [0.0, 0.0, 2.007], [-2.007, 1.422, 2.007], [-6.022, 2.833, 4.015], [-2.007, 2.833, 4.015], [-4.015, 4.245, 4.015], [0.0, 4.245, 4.015], [-4.015, 0.0, 6.022], [-6.022, 1.422, 6.022], [0.0, 0.0, 6.022], [-2.007, 1.422, 6.022], [-4.019, 4.251, 8.035], [-8.023, 4.254, 8.038], [-2.004, 2.847, 8.033], [-6.023, 2.837, 8.036], [-4.012, 5.698, 10.029], [-8.029, 5.689, 10.045], [-2.002, 1.414, 10.027], [-6.022, 1.438, 10.056], [-3.983, 4.243, 12.018], [-0.008, 4.245, 12.034], [-1.993, 2.76, 12.06], [-6.004, 2.813, 12.093], [-0.589, 4.898, 14.368], [-3.495, 4.905, 14.365], [-3.418, 1.967, 14.354], [-0.781, 1.912, 14.35], [-6.124, 1.762, 14.45], [-4.759, 3.387, 16.296], [-7.413, 3.372, 16.315], [-2.064, 3.441, 16.311], [-4.745, 0.512, 16.388], [-2.06, 0.608, 16.385], [-7.401, 0.485, 16.428], [-6.08, 4.791, 18.419], [-3.398, 4.792, 18.402], [-0.739, 4.786, 18.41], [-6.072, 1.964, 18.423], [-3.397, 1.991, 18.381], [-0.729, 1.988, 18.385], [-4.726, 3.383, 20.421], [-2.06, 3.38, 20.419], [-7.421, 3.383, 20.423], [-4.726, 0.546, 20.409], [-2.058, 0.547, 20.416], [-7.417, 0.546, 20.41], [-3.384, 1.955, 22.416], [-0.718, 1.956, 22.416], [-6.066, 1.973, 22.409], [-3.394, 4.826, 22.452], [-0.72, 4.827, 22.447], [-6.071, 4.807, 22.416]]}}, {"contact_face": "(100)", "contact_strains_percent": [6.7, 0.4], "area_angstrom2": 68.3, "formula": "Al76As45Ga24", "electron_barrier_eV": 0.82, "hole_barrier_eV": 0.92, "interface_energy_J_per_m2": 0.92, "k_mesh": [6, 2, 1], "largest_force_eV_per_angstrom": 0.086, "relaxation_settled": true, "thickest_mixed_layer_angstrom": 0.0, "contact_atoms": 55, "contact_atoms_over_3.6_angstrom_from_the_semiconductors": 30, "structure_from_the_learned_potential": {"lattice_angstrom": [[0.0, 5.667, 0.0], [-12.044, 0.0, 0.0], [-0.22, -0.191, 44.11]], "species": ["Al", "Al", "Al", "Al", "Al", "Al", "Al", "Al", "Ga", "Al", "Al", "Al", "Al", "Al", "Al", "Al", "As", "As", "Ga", "Al", "Ga", "As", "Al", "Al", "Al", "As", "As", "As", "As", "As", "As", "Ga", "Ga", "Ga", "Al", "Al", "Al", "As", "As", "As", "Ga", "As", "Ga", "As", "Ga", "As", "Al", "Al", "Al", "As", "As", "As", "Ga", "As", "Ga", "As", "Ga", "As", "Al", "Al", "Al", "As", "As", "As", "Ga", "As", "Ga", "As", "Ga", "As", "Al", "Al", "Al", "As", "As", "As", "Ga", "As", "Ga", "As", "Ga", "As", "As", "As", "As", "Al", "Al", "Al", "Ga", "Ga", "Ga", "As", "As", "As", "As", "As", "As", "Al", "Al", "Al", "Al", "As", "Ga", "Al", "As", "As", "Al", "Ga", "Al", "Ga", "Al", "Al", "Al", "Al", "Al", "Al", "Al", "Al", "Al", "Al", "Al", "Al", "Al", "Al", "Al", "Al", "Al", "Al", "Al", "Al", "Al", "Al", "Al", "Al", "Al", "Al", "Al", "Al", "Al", "Al", "Al", "Al", "Al", "Al", "Al"], "cartesian_positions_angstrom": [[-6.672, 3.386, -18.326], [-0.668, 3.397, -18.282], [-3.656, 3.401, -18.276], [-9.69, 3.398, -18.279], [-6.663, 0.528, -18.26], [-9.693, 0.506, -18.234], [-0.684, 0.578, -18.203], [-3.646, 0.597, -18.213], [-8.198, 1.934, -16.438], [-8.12, 4.658, -16.417], [-11.325, 4.737, -16.393], [-5.276, 2.035, -16.388], [-11.092, 1.994, -16.369], [-5.07, 4.778, -16.392], [-2.129, 2.104, -16.359], [-2.216, 4.841, -16.312], [-10.086, 1.495, -14.088], [-5.948, 1.442, -14.052], [-4.002, 5.495, -14.102], [-8.029, 5.717, -14.078], [-12.025, 5.527, -14.07], [-1.997, 1.339, -14.024], [-10.032, 2.866, -12.051], [-6.012, 2.861, -12.045], [-1.999, 2.808, -12.025], [-8.022, 4.27, -12.074], [-3.992, 4.208, -12.024], [-0.006, 4.217, -12.012], [-10.022, 1.421, -10.062], [-6.022, 1.419, -10.057], [-2.0, 1.409, -10.028], [-8.024, 5.658, -10.03], [-4.012, 5.671, -10.029], [-12.033, 5.672, -10.018], [-10.031, 2.825, -8.035], [-6.021, 2.826, -8.033], [-2.006, 2.837, -8.024], [-8.027, 4.236, -8.031], [-4.017, 4.239, -8.033], [-12.037, 4.236, -8.028], [-8.029, 0.0, -6.022], [-10.037, 1.422, -6.022], [-4.015, 0.0, -6.022], [-6.022, 1.422, -6.022], [0.0, 0.0, -6.022], [-2.007, 1.422, -6.022], [-10.037, 2.833, -4.015], [-6.022, 2.833, -4.015], [-2.007, 2.833, -4.015], [-8.029, 4.245, -4.015], [-4.015, 4.245, -4.015], [0.0, 4.245, -4.015], [-8.029, 0.0, -2.007], [-10.037, 1.422, -2.007], [-4.015, 0.0, -2.007], [-6.022, 1.422, -2.007], [0.0, 0.0, -2.007], [-2.007, 1.422, -2.007], [-10.037, 2.833, 0.0], [-6.022, 2.833, 0.0], [-2.007, 2.833, 0.0], [-8.029, 4.245, 0.0], [-4.015, 4.245, 0.0], [0.0, 4.245, 0.0], [-8.029, 0.0, 2.007], [-10.037, 1.422, 2.007], [-4.015, 0.0, 2.007], [-6.022, 1.422, 2.007], [0.0, 0.0, 2.007], [-2.007, 1.422, 2.007], [-10.037, 2.833, 4.015], [-6.022, 2.833, 4.015], [-2.007, 2.833, 4.015], [-8.029, 4.245, 4.015], [-4.015, 4.245, 4.015], [0.0, 4.245, 4.015], [-8.029, 0.0, 6.022], [-10.037, 1.422, 6.022], [-4.015, 0.0, 6.022], [-6.022, 1.422, 6.022], [0.0, 0.0, 6.022], [-2.007, 1.422, 6.022], [-4.015, 4.235, 8.023], [-12.038, 4.233, 8.028], [-8.034, 4.243, 8.038], [-2.005, 2.831, 8.025], [-6.025, 2.833, 8.028], [-10.035, 2.824, 8.039], [-4.011, 5.667, 10.01], [-12.042, 5.655, 10.02], [-8.03, 5.681, 10.027], [-1.996, 1.406, 10.031], [-6.017, 1.421, 10.049], [-10.046, 1.425, 10.078], [-3.985, 4.228, 12.012], [-8.023, 4.211, 12.02], [-0.033, 4.258, 12.061], [-2.018, 2.794, 12.038], [-5.987, 2.836, 12.052], [-10.058, 2.865, 12.075], [-0.066, 5.689, 14.064], [-5.963, 1.326, 14.018], [-8.006, 5.54, 14.057], [-3.901, 5.502, 14.103], [-10.018, 1.466, 14.128], [-2.065, 1.538, 14.161], [-2.532, 3.492, 15.801], [-11.925, 4.456, 16.249], [-8.496, 1.801, 16.271], [-8.1, 4.479, 16.293], [-5.135, 4.563, 16.329], [-11.406, 1.776, 16.351], [-5.411, 1.802, 16.384], [-9.933, 3.302, 18.075], [-9.888, 0.331, 18.096], [-1.053, 3.146, 18.148], [-0.954, 0.362, 18.131], [-6.918, 0.367, 18.158], [-3.795, 0.356, 18.152], [-3.812, 3.147, 18.192], [-6.849, 3.193, 18.218], [-2.368, 4.6, 20.131], [-11.461, 4.611, 20.023], [-8.42, 4.606, 20.091], [-5.366, 4.622, 20.05], [-2.376, 1.759, 20.17], [-11.427, 1.783, 19.983], [-8.448, 1.785, 20.022], [-5.335, 1.757, 20.07], [-0.837, 3.193, 22.01], [-9.941, 3.189, 21.982], [-6.891, 3.189, 21.98], [-3.905, 3.204, 22.015], [-0.837, 0.364, 22.017], [-9.947, 0.36, 21.958], [-6.899, 0.37, 21.967], [-3.899, 0.357, 22.031], [-11.407, 1.767, 23.962], [-8.423, 1.769, 23.915], [-5.391, 1.77, 23.928], [-2.377, 1.78, 23.909], [-11.398, 4.619, 23.937], [-8.414, 4.619, 23.868], [-5.402, 4.623, 23.932], [-2.368, 4.628, 23.939]]}, "structure_relaxed_in_r2scan": {"lattice_angstrom": [[0.0, 5.667, 0.0], [-12.044, 0.0, 0.0], [-0.198, -0.194, 43.913]], "species": ["Al", "Al", "Al", "Al", "Al", "Al", "Al", "Al", "Ga", "Al", "Al", "Al", "Al", "Al", "Al", "Al", "As", "As", "Ga", "Al", "Ga", "As", "Al", "Al", "Al", "As", "As", "As", "As", "As", "As", "Ga", "Ga", "Ga", "Al", "Al", "Al", "As", "As", "As", "Ga", "As", "Ga", "As", "Ga", "As", "Al", "Al", "Al", "As", "As", "As", "Ga", "As", "Ga", "As", "Ga", "As", "Al", "Al", "Al", "As", "As", "As", "Ga", "As", "Ga", "As", "Ga", "As", "Al", "Al", "Al", "As", "As", "As", "Ga", "As", "Ga", "As", "Ga", "As", "As", "As", "As", "Al", "Al", "Al", "Ga", "Ga", "Ga", "As", "As", "As", "As", "As", "As", "Al", "Al", "Al", "Al", "As", "Ga", "Al", "As", "As", "Al", "Ga", "Al", "Ga", "Al", "Al", "Al", "Al", "Al", "Al", "Al", "Al", "Al", "Al", "Al", "Al", "Al", "Al", "Al", "Al", "Al", "Al", "Al", "Al", "Al", "Al", "Al", "Al", "Al", "Al", "Al", "Al", "Al", "Al", "Al", "Al", "Al", "Al", "Al"], "cartesian_positions_angstrom": [[-6.659, 3.41, -18.301], [-0.679, 3.394, -18.237], [-3.683, 3.403, -18.249], [-9.716, 3.424, -18.25], [-6.666, 0.539, -18.229], [-9.704, 0.516, -18.204], [-0.705, 0.572, -18.17], [-3.667, 0.591, -18.191], [-8.192, 1.978, -16.492], [-8.129, 4.671, -16.41], [-11.339, 4.742, -16.406], [-5.296, 2.033, -16.392], [-11.082, 1.986, -16.373], [-5.089, 4.782, -16.416], [-2.149, 2.079, -16.38], [-2.242, 4.814, -16.347], [-10.079, 1.516, -14.074], [-5.927, 1.419, -14.052], [-3.979, 5.475, -14.113], [-8.034, 5.727, -14.087], [-11.991, 5.53, -14.075], [-1.982, 1.322, -14.043], [-10.024, 2.882, -12.048], [-6.006, 2.855, -12.058], [-1.99, 2.799, -12.043], [-8.01, 4.286, -12.069], [-3.982, 4.207, -12.023], [-0.005, 4.229, -12.008], [-10.018, 1.426, -10.058], [-6.018, 1.423, -10.054], [-1.996, 1.41, -10.029], [-8.017, 5.663, -10.038], [-4.007, 5.67, -10.044], [-12.031, 5.675, -10.028], [-10.028, 2.828, -8.039], [-6.017, 2.829, -8.038], [-2.003, 2.839, -8.031], [-8.023, 4.245, -8.029], [-4.013, 4.248, -8.032], [-12.034, 4.245, -8.027], [-8.029, 0.0, -6.022], [-10.037, 1.422, -6.022], [-4.015, 0.0, -6.022], [-6.022, 1.422, -6.022], [0.0, 0.0, -6.022], [-2.007, 1.422, -6.022], [-10.037, 2.833, -4.015], [-6.022, 2.833, -4.015], [-2.007, 2.833, -4.015], [-8.029, 4.245, -4.015], [-4.015, 4.245, -4.015], [0.0, 4.245, -4.015], [-8.029, 0.0, -2.007], [-10.037, 1.422, -2.007], [-4.015, 0.0, -2.007], [-6.022, 1.422, -2.007], [0.0, 0.0, -2.007], [-2.007, 1.422, -2.007], [-10.037, 2.833, 0.0], [-6.022, 2.833, 0.0], [-2.007, 2.833, 0.0], [-8.029, 4.245, 0.0], [-4.015, 4.245, 0.0], [0.0, 4.245, 0.0], [-8.029, 0.0, 2.007], [-10.037, 1.422, 2.007], [-4.015, 0.0, 2.007], [-6.022, 1.422, 2.007], [0.0, 0.0, 2.007], [-2.007, 1.422, 2.007], [-10.037, 2.833, 4.015], [-6.022, 2.833, 4.015], [-2.007, 2.833, 4.015], [-8.029, 4.245, 4.015], [-4.015, 4.245, 4.015], [0.0, 4.245, 4.015], [-8.029, 0.0, 6.022], [-10.037, 1.422, 6.022], [-4.015, 0.0, 6.022], [-6.022, 1.422, 6.022], [0.0, 0.0, 6.022], [-2.007, 1.422, 6.022], [-4.016, 4.243, 8.028], [-12.039, 4.24, 8.03], [-8.033, 4.248, 8.035], [-2.006, 2.831, 8.036], [-6.025, 2.831, 8.04], [-10.035, 2.823, 8.049], [-4.013, 5.661, 10.038], [-12.044, 5.656, 10.039], [-8.03, 5.673, 10.044], [-2.0, 1.406, 10.036], [-6.02, 1.418, 10.054], [-10.044, 1.425, 10.085], [-3.987, 4.23, 12.034], [-8.021, 4.215, 12.028], [-0.039, 4.261, 12.067], [-2.019, 2.784, 12.063], [-5.987, 2.821, 12.077], [-10.062, 2.869, 12.097], [-0.061, 5.667, 14.096], [-5.969, 1.314, 14.048], [-8.023, 5.521, 14.094], [-3.911, 5.498, 14.148], [-10.04, 1.478, 14.151], [-2.061, 1.521, 14.181], [-2.509, 3.468, 15.831], [-11.854, 4.503, 16.322], [-8.498, 1.817, 16.324], [-8.224, 4.502, 16.332], [-5.17, 4.575, 16.407], [-11.404, 1.78, 16.387], [-5.449, 1.802, 16.423], [-9.946, 3.299, 18.101], [-9.886, 0.334, 18.112], [-1.004, 3.162, 18.162], [-0.937, 0.361, 18.151], [-6.958, 0.36, 18.159], [-3.777, 0.355, 18.154], [-3.803, 3.154, 18.192], [-6.889, 3.216, 18.212], [-2.362, 4.603, 20.105], [-11.415, 4.619, 20.055], [-8.437, 4.612, 20.093], [-5.398, 4.629, 20.051], [-2.361, 1.76, 20.125], [-11.419, 1.778, 20.004], [-8.443, 1.791, 20.039], [-5.359, 1.756, 20.041], [-0.844, 3.199, 21.966], [-9.951, 3.18, 21.945], [-6.872, 3.192, 21.916], [-3.902, 3.208, 21.951], [-0.841, 0.37, 21.961], [-9.939, 0.368, 21.925], [-6.89, 0.366, 21.912], [-3.895, 0.366, 21.958], [-11.419, 1.769, 23.863], [-8.401, 1.771, 23.807], [-5.383, 1.766, 23.811], [-2.377, 1.777, 23.809], [-11.407, 4.634, 23.829], [-8.408, 4.622, 23.773], [-5.387, 4.634, 23.798], [-2.367, 4.635, 23.818]]}}], "run_times": ["structure search with the learned potential PET-MAD, 5 runs (88 to 145 atoms): 341 to 785 s each on 16 vCPUs (AMD EPYC, Intel Xeon).", "r²SCAN relaxation in our DFT code, 4 runs (88 to 145 atoms): 45 to 119 s each on 16 vCPUs (AMD EPYC).", "r²SCAN single point in our DFT code (88 atoms): 282 s on 16 vCPUs (Intel Xeon).", "r²SCAN single point in our DFT code, 3 runs (96 to 145 atoms): 133 to 285 s each on 16 vCPUs (AMD EPYC, Intel Xeon)."]}